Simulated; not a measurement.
{"fragment": "H", "formula": "H", "covered_by": "H*, 9 in the cell, or 7.8 a nm²", "face": "NiSi₂(111)", "about": "Part of a network of reactions for the thermal atomic layer deposition of NiSi2 on itself. The slab was cut from the crystal at rev-vdW-DF2's lattice (a = 5.437 Å), and is 10.9 Å thick, with its lowest 50% of atoms held and Si outermost. In rev-vdW-DF2 it had the lowest surface energy of 18 endings of 9 low-index faces that aren't polar, each in its smallest cell, at chemical potentials midway between those of the film's equilibria with its two neighbouring solids. In rev-vdW-DF2's tests of this slab with Cl, CO and an adatom, a finer k-mesh than the energies' moved an energy of adsorption by up to 0.02 eV (2.5%), a wider cell (where the site was the same) by 0.009 eV (1.1%), and more held layers by 0.01 eV (1.2%), where the percentages are of those energies' mean size.", "method": "Plane-wave PAW DFT in our DFT code. rev-vdW-DF2 made the structures and vibrations, from starts that learned potentials proposed, and r²SCAN+rVV10, optB88-vdW and RPBE are single points on those structures. optB88-vdW is close kin to rev-vdW-DF2, so their agreement shows little. RPBE has no dispersion, so it binds large fragments too weakly, to the slab and to each other. A star marks what is adsorbed. Energies are electronic, with no zero-point energy unless they say so. PET-MAD ran with D3 dispersion. The slab is Ni36Si72, with its lowest 54 atoms held, in a cell of 1.15 nm² by 25 Å, with a dipole correction. Its k-mesh is 2×2 shifted for structures and 3×3 shifted for energies, which are extrapolated from a Gaussian smearing of 0.2 eV. Each energy had a search for lower electronic states. rev-vdW-DF2's also tested for a magnet, and the other methods have spin only where it found one. In a bond or a structure the slab's atoms are marked (s) and the layer's (l), and z is from the slab's highest atom under the layer alone. Atoms count as bonded within 1.22 times the sum of their covalent radii plus 0.1 Å, and hollows of different stacking aren't told apart. Wavenumbers are with the slab held still, so by the reduced mass the stretch of a bond to one of its atoms is too low, by up to about half where that atom is much the lighter. The layer is held still too, so the stretch of a heavy atom's bond to one of its light atoms can be several times too low. The layer's copies are spectators, and whatever the equation names is added to them. Every structure has that same count, which stay whole on the slab but are arranged anew, and its energy is taken against the layer alone, as its own search arranged it, which needn't be the lowest way. What is added can squeeze the spectators into the rest of a small cell, which can cost more than on a wide face at this coverage. Only a metal atom that is added, bare or in a complex, may bond to spectators, and not if one of its ligands is their like. Any other bond to one counts as another species, and so as another step. Whether such a layer would form, or last at a process's temperature, isn't tested here.", "the_layer_alone_in_rev-vdW-DF2": {"copies_by_their_bonds": {"H to 1 Si": 9}}, "known_errors": ["Against 9 binding energies of H, O and small molecules on Ru, Rh and Ir, derived from measurements, the mean absolute error was 0.33 eV (29% of the mean size) in rev-vdW-DF2, 0.49 (43%) in r²SCAN+rVV10, 0.33 (29%) in optB88-vdW and 0.29 (25%) in RPBE. In rev-vdW-DF2, all of them were too strong. RPBE's error is mostly that of NH₃ and two alkanes, which it binds too weakly or not at all. In rev-vdW-DF2, 7 differences between them of over 0.2 eV (0.61 on average) were 25% off, and 100% had the right sign. So rev-vdW-DF2 missed our pass mark (0.2 eV and 25%, with differences under 50% off and 85% right in sign). Trends between faces are barely tested. No measured case had a halogen, a precursor or a large ligand, or was on Mo or a compound.", "That check is of clean faces. Among spectators only two values were checked, water's binding among O on Ru and CO's barrier to burning among O on Rh (with 0.44 of a layer, against the measured 0.5), and the mean absolute error was 0.18 eV (20% of the mean size) in rev-vdW-DF2, 0.33 (37%) in r²SCAN+rVV10, 0.18 (21%) in optB88-vdW and 0.27 (30%) in RPBE. These are too few for a pass.", "A lower arrangement may exist. A fragment that is no step's reactant has seldom had such a start.", "Of 161 random states and tops on covered faces, a search twice as long from another seed found one lower by over 0.1 eV for 29 (18%), by 1.12 eV at most, and only a higher one for 25. It found one for 1 of the 2 that had none.", "In 14 random cases with no spin in the narrower cells, VASP's r²SCAN+rVV10 gave the saddles' heights over their two ends within 0.008 eV of this program's on average (1.0% of their mean size), and 0.04 eV at worst."], "search": "The learned potential PET-MAD relaxed 65 starts, and then 32 changes to the lowest. Some were set aside, as a spectator rose out of contact with the slab (5 starts). Another learned potential relaxed the lowest again. DFT relaxed 5 of the proposed structures.", "reaction": "0.5 H2(g) → H*", "its_energy_eV": {"covered": {"rev-vdW-DF2": 0.09, "r²SCAN+rVV10": 0.02, "optB88-vdW": 0.13, "RPBE": 0.2, "range": "0.18 eV, 164% of their mean size (0.11 eV without RPBE)", "signs": "too near zero to tell"}, "clean": {"rev-vdW-DF2": -0.28, "r²SCAN+rVV10": -0.42, "optB88-vdW": -0.3, "RPBE": -0.22}}, "rise_from_the_clean_face_eV": {"rev-vdW-DF2": 0.37, "r²SCAN+rVV10": 0.43, "optB88-vdW": 0.43, "RPBE": 0.42, "range": "0.06 eV, 15% of their mean size (0.06 eV without RPBE)", "signs": "agree"}, "in_rev-vdW-DF2": {"bonded": "H to 1 Ni and 1 Si", "bonded_on_the_clean_face": "H to 1 Si", "bonds_to_the_slab_Å": {"H1–Ni(s)": [1.53], "H1–Si(s)": [1.89]}, "bader_charge_e": -0.27, "work_function_eV": {"the_layer_alone": 4.84, "with_it": 4.78}, "wavenumbers_cm-1": "485 594 1775", "to_the_nearest_spectators_Å": ["H1–H(l) 2.20", "H1–H(l) 2.70", "H1–H(l) 2.71"], "structure_Å": "H1 0.00 0.00 0.74; Ni(s) 0.00 -0.48 -0.71; Si(s) 0.00 1.77 0.08; H(l) -0.01 2.04 1.57; H(l) 1.97 -1.69 1.50; H(l) -1.98 -1.68 1.50"}, "run_times": ["a search for a fragment's layers with the learned potential PET-MAD (135 atoms): 2,853 s on 16 vCPUs (AMD EPYC).", "anneals by molecular dynamics, and relaxations with a learned potential, and not DFT (117 atoms): 87 s on one shared H100.", "relaxations with a learned potential, and not DFT, 2 runs (117 to 118 atoms): 1 s each on one shared H100.", "rev-vdW-DF2 relaxation of a slab in our DFT code, 9 runs (117 to 118 atoms): 36 to 155 s each on 16 vCPUs (AMD EPYC, Intel Xeon).", "rev-vdW-DF2 single point on a slab in our DFT code, with a search for lower electronic states, 4 runs (117 to 118 atoms): 24 to 389 s each on 16 vCPUs (AMD EPYC, Intel Xeon).", "a search for a fragment's poses with the learned potential PET-MAD (109 atoms): 85 s on 16 vCPUs (AMD EPYC).", "a search for a fragment's poses among spectators with the learned potential PET-MAD (118 atoms): 240 s on 16 vCPUs (AMD EPYC).", "r²SCAN+rVV10 single point on a slab in our DFT code, with a search for lower electronic states, 2 runs (117 to 118 atoms): 212 to 224 s each on 16 vCPUs (AMD EPYC, Intel Xeon).", "optB88-vdW single point on a slab in our DFT code, with a search for lower electronic states, 2 runs (117 to 118 atoms): 57 to 59 s each on 16 vCPUs (AMD EPYC, Intel Xeon).", "RPBE single point on a slab in our DFT code, with a search for lower electronic states, 2 runs (117 to 118 atoms): 72 to 78 s each on 16 vCPUs (AMD EPYC).", "rev-vdW-DF2 force constants of an adsorbate by finite differences in our DFT code (118 atoms): 244 s on 16 vCPUs (AMD EPYC)."]}